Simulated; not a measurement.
{"formula": "Na2Ca3B5O8(SO4)2(OH)2Cl", "space_group": "C2/c", "property": "refractive index and optical absorption", "method": {"name": "r²SCAN by independent particles, moved to HSE06's gap, without excitons, local fields, phonons or spin–orbit coupling", "program": "dft", "known_error": "In our tests on 54 crystals with direct gaps over 1.2 eV, it missed the refractive index measured below the gap by 3% on average, while Abbe numbers were about a quarter too high, and absorption near the edge was often only half the measured."}, "notes": ["The onsets share the error of HSE06's gap. In our tests on 19 crystals other than halides to which it gave over 6 eV, HSE06 missed the measured gap, mostly an edge of absorption, by 0.65 eV on average, and was usually too narrow.", "The remaining notes are on the crystal's structure and ground state.", "The gap in r²SCAN is typically 20 to 30% too narrow, by our tests."], "values": {"refractive_index_at_long_wavelengths": 1.61, "electronic_permittivity": 2.58, "refractive_index_at_589_nm": 1.62, "refractive_index_at_589_nm_by_polarisation": {"at 30° from c": 1.61, "along b": 1.61, "at 27° from a": 1.63}, "birefringence_at_long_wavelengths": 0.02, "birefringence_at_589_nm": 0.021, "abbe_number": 79, "onset_of_direct_absorption_at_1_per_μm_eV": 7.97, "onset_above_band_gap_eV": 0.46, "onset_of_direct_absorption_at_10_per_μm_eV": 8.78, "direct_absorption_at_589_nm_per_μm": 0, "efficiency_of_an_ideal_solar_cell_0.5_μm_thick_by_direct_absorption_percent": 0.0}, "structure": {"cell": {"a": 10.088, "b": 7.825, "c": 18.704, "beta": 92.82}, "sites": [["Na", "8f", 0.157, 0.2775, 0.0764], ["Ca", "4e", 0, 0.3928, 0.25], ["Ca", "8f", 0.0879, 0.2595, 0.5975], ["H", "8f", 0.1523, 0.0551, 0.423], ["B", "4e", 0, 0.8067, 0.25], ["B", "8f", 0.1658, 0.0137, 0.8175], ["B", "8f", 0.2397, 0.2694, 0.7496], ["S", "8f", 0.1376, 0.477, 0.4223], ["Cl", "4a", 0, 0, 0], ["O", "8f", 0.0128, 0.4548, 0.3759], ["O", "8f", 0.0397, 0.1017, 0.8151], ["O", "8f", 0.1105, 0.3114, 0.7297], ["O", "8f", 0.1352, 0.345, 0.9499], ["O", "8f", 0.1383, 0.3542, 0.4809], ["O", "8f", 0.154, 0.1425, 0.2725], ["O", "8f", 0.22, 0.0338, 0.3891], ["O", "8f", 0.2291, 0.3709, 0.2096], ["O", "8f", 0.2471, 0.0446, 0.6223]], "relaxed_in": "r²SCAN", "starting_structure": "a calculated one from the Materials Project"}, "ground_state": {"method": "r²SCAN", "program": "dft", "energy_above_hull_meV_per_atom": 0, "magnetic_order": "none"}, "notes_on_the_results": {"notes": ["Every transition is moved up by 1.14 eV, which makes the least direct gap 7.53 eV, as in HSE06. That is also its band gap, to within 0.02 eV.", "The transition across r²SCAN's least direct gap, at Γ, is weak: its Kane energy 2|p|²/m is 0.06 eV, as a mean over polarisations. That is summed over the 2 transitions within about 0.03 eV of the lowest. The first transition at that point whose mean Kane energy is 1 eV or more lies 1.47 eV higher.", "Direct absorption that is under 1 per μm, but can still matter in a thick piece, begins at the least direct gap of 7.53 eV.", "Some polarisation reaches 1 per μm at 7.90 eV, and at 8.19 eV all of them do, a spread of 0.29 eV. The first polarisation lies along b and the last at 42° from c, 90° apart.", "Up to 15 eV, the mean ε₂, smoothed by 0.1 eV, has peaks of 3.1 at 10.6 eV and 3.4 at 11.9 eV."]}, "run_times": {"this_property": ["HSE06 single point with band energies (66 atoms, 9 k-points, bands at 6 k-points): 61 s on 16 vCPUs (AMD EPYC).", "r²SCAN single point with independent-particle optics (66 atoms, 30 k-points, 403 bands, k·p interpolation between the k-points): 92 s on 16 vCPUs (Intel Xeon).", "r²SCAN single point with independent-particle optics (66 atoms, 30 k-points, 1 k-point for the optics, 151 empty bands): 39 s on 16 vCPUs (AMD EPYC).", "Together these used 51 vCPU-minutes."]}}